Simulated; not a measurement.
{"formula": "PrSm3S6", "space_group": "P2_1/m", "property": "refractive index and optical absorption", "method": {"name": "r²SCAN+rVV10 by independent particles, moved to HSE06's gap, without excitons, local fields, phonons or spin–orbit coupling", "program": "our DFT code", "known_error": "We have no test with 4f electrons held in the core, and in our tests on 54 other crystals with direct gaps over 1.2 eV, it missed the refractive index measured below the gap by 3% on average."}, "notes": ["The 4f electrons of Pr and Sm are held in the core, so every transition from or to them is missing, and the real crystal can absorb light below these onsets.", "The onsets share the error of HSE06's gap. In our tests on six semiconductors with 4f electrons in the core, HSE06's gap was narrower than the measured one, mostly an edge of absorption, by 0.35 eV on average and by up to 0.6.", "The remaining notes are on the crystal's structure and ground state.", "Pr and Sm are calculated as trivalent, with their 4f electrons held in the core, so those moments and levels are left out. Their PAW files are pslibrary's, regenerated with an added f projector that was set by agreement with VASP.", "Sm's empty 4f level may really lie below the conduction band, and narrow the gap.", "The gap in r²SCAN+rVV10 is typically 20 to 30% too narrow, by our tests."], "caution": "Some of these results are doubtful; see the notes after them.", "structure": {"cell": {"a": 11.21, "b": 4.051, "c": 11.527, "beta": 108.5}, "sites": [["Pr", "2e", 0.0478, 0.25, 0.1925], ["Sm", "2e", 0.1617, 0.25, 0.5853], ["Sm", "2e", 0.4374, 0.25, 0.3313], ["Sm", "2e", 0.681, 0.25, 0.0036], ["S", "2e", 0.1154, 0.25, 0.9625], ["S", "2e", 0.3971, 0.25, 0.5605], ["S", "2e", 0.4793, 0.25, 0.112], ["S", "2e", 0.7403, 0.25, 0.7747], ["S", "2e", 0.8071, 0.25, 0.2514], ["S", "2e", 0.917, 0.25, 0.5971]], "relaxed_in": "r²SCAN+rVV10", "starting_structure": "a calculated one from the Alexandria database"}, "values": {"refractive_index_at_long_wavelengths": 2.52, "electronic_permittivity": 6.35, "refractive_index_at_589_nm": 2.71, "refractive_index_at_589_nm_by_polarisation": {"along a": 2.69, "along b": 2.72, "perpendicular to the ab plane": 2.73}, "birefringence_at_long_wavelengths": 0.028, "birefringence_at_589_nm": 0.039, "abbe_number": null, "onset_of_direct_absorption_at_1_per_μm_eV": 2.39, "onset_above_band_gap_eV": 0.61, "onset_of_direct_absorption_at_10_per_μm_eV": 3.63, "direct_absorption_at_589_nm_per_μm": 0.052, "efficiency_of_an_ideal_solar_cell_0.5_μm_thick_by_direct_absorption_percent": 10.9}, "ground_state": {"method": "r²SCAN+rVV10", "program": "our DFT code", "energy_above_hull_meV_per_atom": 26, "magnetic_order_without_4f_moments": "none"}, "notes_on_the_results": {"notes": ["Every transition is moved up by 0.50 eV, which makes the least direct gap 1.78 eV, as in HSE06. That is also its band gap.", "The transition across r²SCAN+rVV10's least direct gap, at Γ, is forbidden or nearly so: its Kane energy 2|p|²/m is under 0.01 eV. The first transition at that point whose mean Kane energy is 1 eV or more lies 1.39 eV higher.", "Direct absorption that is under 1 per μm, but can still matter in a thick piece, begins at the least direct gap of 1.78 eV.", "Some polarisation reaches 1 per μm at 2.32 eV, and at 2.48 eV all of them do, a spread of 0.16 eV. The first polarisation lies at 28° from c and the last along b, 90° apart.", "Up to 9 eV, the mean ε₂, smoothed by 0.1 eV, has a peak of 9.2 at 6.9 eV.", "Light of 589 nm lies above the direct gap, so the index there is the real part of a complex one, which we haven't tested and which can change fast with the wavelength. The mean index rises by 0.1736 from 656 to 486 nm, for an Abbe number of 9.9, which doesn't count, since the crystal absorbs at or near those wavelengths.", "Sunlight (AM1.5G) offers 20.2 mA/cm² above the band gap of 1.78 eV, of which a film 500 nm thick on a mirror, with no reflection at its front, absorbs 8.1. With only the radiative loss of a perfect absorber with that gap, a film's efficiency would be 10.9%."]}, "run_times": {"this_property": ["Our DFT code, HSE06 single point with band energies (20 atoms, 36 k-points, bands at 3 k-points): 32 min on 32 vCPUs (Intel Xeon).", "Our DFT code, r²SCAN+rVV10 single point with independent-particle optics (20 atoms, 40 k-points, 20-point k-mesh for the optics, 211 bands, k·p interpolation between the k-points): 80 s on 16 vCPUs (Intel Xeon).", "Our DFT code, r²SCAN+rVV10 single point with independent-particle optics (20 atoms, 40 k-points, 1 k-point for the optics, 70 empty bands): 52 s on 16 vCPUs (Intel Xeon).", "Together these used 17 vCPU-hours."]}}